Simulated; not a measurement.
{"property": "migration barrier, by several methods", "host": "HfO2", "host_structure": "monoclinic", "defect": "interstitial P", "charge": 5, "unpaired_electrons": 0, "definition": "The highest point of the lowest path that was found on which the guest can travel without end in at least one direction, counted from the defect's lowest form (a form is a relaxed local minimum), at a fixed charge and spin. As for diffusion in equilibrium, the path needn't pass through that form, though a guest that starts there has to get out of it first. The guest may take a host atom's site while that atom stays beside it (within 3.3 Å for the lowest form, unless the path has a lower one, and about 4.7 Å on the way, or 0.3 Å more in the larger cell). It leaves out the energy to form the defect, and any trapping at others. That path is r²SCAN's, for travel within the (1 0 0) plane. A rough first look in r²SCAN tried the charges +5, +3, +1 and −1. This one was taken as the lowest of those over part of the gap. It needn't be the stable one at a given Fermi level.", "in_every_method": "The structures are r²SCAN's, in fixed supercells on the host's r²SCAN lattice, and the other methods' values are at those. A method shares the doubts of those that it builds on. There is no zero-point, thermal or spin–orbit term, and the two functionals have no added dispersion term. The values are for supercells with no spin polarisation, and a state with opposite moments on two parts of the defect can be lower. A charged cell has a uniform background, and no correction, which would nearly cancel in a barrier.", "check_against_measurements": "The only measured barriers of interstitials in oxides were of H, Li and He in TiO₂, SnO₂ and In₂O₃. The methods agreed far better with each other than with those. The search can miss a lower form or path, which no later method would mend, and a measured barrier can include trapping or be along a harder direction.", "methods": [{"method": "r²SCAN", "program": "dft", "how": "Plane-wave PAW DFT, on the host's r²SCAN lattice, with the supercell fixed and all atoms free. Forms were relaxed from many starts and joined by climbing-image elastic bands, in r²SCAN at 420 eV, in 96 sites with one mean-value k-point. The search then went on from its low forms and hops in 240 sites with the Γ point. In all it took 199 relaxations and 149 bands in r²SCAN. r²SCAN's barrier is from single points on the deciding structures, at 520 eV with one mean-value k-point. Those runs were made earlier, and aren't among the times below.", "known_error": "It missed 5 measured barriers in oxides by 0.42 eV on average (at worst 1.16 too low).", "barrier_eV": 2.34}, {"method": "HSE06", "program": "dft", "how": "r²SCAN's value, plus the change from r²SCAN to HSE06 in self-consistent single points, in 96 sites at 520 eV with one mean-value k-point.", "known_error": "It missed 5 measured barriers in oxides by 0.44 eV on average (at worst 1.17 too low).", "barrier_eV": 2.44}, {"method": "RPA+ on r²SCAN's orbitals", "program": "dft", "how": "r²SCAN's value, plus the change from r²SCAN to exact exchange with random-phase correlation and a local short-range correction, evaluated once on r²SCAN's orbitals. That is for the whole cell of 96 sites at 500 eV, without the cores' correlation, at the one k-point (½, ½, 0).", "known_error": "It missed 5 measured barriers in oxides by 0.47 eV on average (at worst 1.16 too low). Another k-point moved its change by up to 0.24 eV in a test with a small gap, and by 0.03 or less in four others.", "barrier_eV": 2.48, "each_run_with_its_scf": ["65.0 minutes on 60 vCPUs, with 39 GiB", "33.4 minutes on 60 vCPUs, with 38 GiB"]}, {"method": "RPA+ on HSE06's orbitals", "program": "dft", "how": "HSE06's value, plus the change from HSE06 to exact exchange with random-phase correlation and a local short-range correction, evaluated once on HSE06's orbitals. That is for the whole cell of 96 sites at 500 eV, without the cores' correlation, at the one k-point (½, ½, 0).", "known_error": "It missed 5 measured barriers in oxides by 0.47 eV on average (at worst 1.16 too low). Other k-points moved its change by up to 0.05 eV in five hops in Si and Ge.", "barrier_eV": 2.5, "each_run_with_its_scf": ["94.0 minutes on 60 vCPUs, with 62 GiB", "101.1 minutes on 60 vCPUs, with 62 GiB"]}, {"method": "CCSD(T) embedded in RPA+", "program": "dft", "how": "The value in RPA+ on HSE06's orbitals, plus the change when coupled cluster with singles, doubles and perturbative triples replaces it for a region around the defect, in the same cell and at the same k-point. It keeps about 8 to 11 virtual natural orbitals for each occupied one, with an MP2 correction for more. The rest of the crystal stays in RPA+.", "known_error": "It missed 5 measured barriers in oxides by 0.46 eV on average (at worst 1.13 too low). A larger region or more virtual orbitals moved it by up to 0.03 eV in five simple closed-shell hops.", "why_null": "It wasn't run, since a region of whole shells, with all the nearest neighbours of the atoms that change, would have over about 48 occupied orbitals, the limit that was set for these machines' memory.", "barrier_eV": null}], "structures": {"about": "r²SCAN's places in the smaller cell, in Å, of the atoms near the change, at the minimum and then at the saddle, where like atoms are paired by nearness. The saddle needn't lie beside the minimum, so the arrows needn't show a single hop, and an atom's periodic image may be nearer to the guest than the place that is shown.", "unit_cell_ang": [[5.114, 0.0, 0.0], [0.0, 5.182, 0.0], [-0.871, 0.0, 5.223]], "supercell_ang": [[-1.741, 0.0, 10.446], [9.357, 0.0, 5.223], [-0.871, 10.363, 5.223]], "atoms": ["P 0.00 0.00 0.00 → -0.13 0.98 0.15", "O -0.19 -1.53 0.71 → -0.35 -2.16 1.03", "O -0.17 3.18 0.84 → -0.20 2.55 0.88", "O 0.45 0.51 1.50 → 0.50 0.30 1.35", "O -1.48 0.62 0.02 → -1.67 0.86 0.03", "O 0.76 1.28 -0.68 → 0.77 1.60 -0.94", "O 0.18 -0.82 -1.41 → 0.08 -0.66 -1.16", "Hf -1.75 -0.57 1.88 → -1.56 -0.70 1.77", "Hf 1.64 2.29 1.17 → 1.85 2.33 1.23", "Hf 1.56 -3.01 1.14 → 1.52 -3.02 1.16", "Hf -1.35 4.70 1.60 → -1.44 4.82 1.67", "Hf -1.07 -2.71 -1.02 → -0.95 -2.58 -0.95", "Hf -0.97 2.68 -1.10 → -1.13 2.84 -1.34", "O -2.49 3.60 -0.02 → -2.40 3.71 -0.03", "O -2.64 -1.55 0.06 → -2.61 -1.46 0.03", "O 0.73 -3.58 -0.74 → 0.83 -3.55 -0.86", "O 0.28 -4.40 1.88 → 0.42 -4.62 1.78", "O -2.01 -4.13 0.18 → -2.02 -4.13 0.12", "O -0.67 -1.17 3.45 → -0.65 -1.07 3.54", "O 0.29 4.02 -1.79 → 0.19 4.18 -1.75", "Hf 2.29 0.00 -1.62 → 2.09 -0.11 -1.53", "O -0.63 4.10 3.49 → -0.63 4.10 3.48", "O 0.34 5.81 1.88 → 0.41 5.62 1.76", "O 2.60 -1.44 -0.08 → 2.61 -1.49 -0.03", "O 2.56 3.70 -0.06 → 2.56 3.73 -0.05", "O 2.14 -1.55 2.53 → 2.13 -1.55 2.59", "O 2.18 3.65 2.59 → 2.25 3.66 2.63", "O -1.59 1.16 -2.45 → -1.63 1.21 -2.54", "O 3.13 1.07 0.10 → 3.06 1.03 0.12", "O -3.14 -1.67 2.72 → -3.05 -1.65 2.68", "O -2.46 1.10 2.76 → -2.40 1.05 2.70"]}, "run_times": ["r²SCAN single point, in the DFT code, 2 runs (97 atoms): 14 to 16 s each on 16 vCPUs (AMD EPYC).", "HSE06 single point, in the DFT code, 2 runs (97 atoms): 76 s each on 16 vCPUs (AMD EPYC).", "RPA+ single point on r²SCAN's orbitals, in the DFT code, 2 runs (97 atoms): 2,003 to 3,904 s each on 60 vCPUs (AMD EPYC, Intel Xeon).", "RPA+ single point on HSE06's orbitals, in the DFT code, 2 runs (97 atoms): 5,640 to 6,065 s each on 60 vCPUs (Intel Xeon)."]}